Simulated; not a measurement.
{"formula": "BaZrO3", "space_group": "Pm-3m", "property": "the band gap in LAK, TASK, mTASK or HLE17, semilocal stand-ins for a hybrid", "method": {"name": "a meta-GGA made for gaps, starting from the crystal as relaxed in r²SCAN", "program": "VASP 6.6.1", "settings": {"functional": "mTASK"}, "run_in": "mTASK", "in_general": "Each meta-GGA is self-consistent on the ground state's structure and magnetic order, without spin–orbit coupling. In our tests against measured gaps, mean errors for s–p semiconductors and wide-gap insulators were: TASK +0.1 and −0.5 eV, mTASK +0.4 and +0.5, LAK −0.2 and −2.4, HLE17 −0.3 and −1.7, and r²SCAN −0.6 and −2.5. All were low for oxides with empty d shells, and TASK averaged −0.7 in oxides and fluorides. VASP gives the levels, and our own scripts find the band edges. Any check in GPAW calls Libxc through a wrapper of our own for LAK and HLE17, and makes some of its PAW files afresh."}, "values": {"band_gap_in_mTASK_in_eV": 4.69, "excess_of_the_least_direct_gap_over_the_band_gap_in_mTASK_in_eV": 0.17}, "structure": {"cell": {"a": 4.205}, "sites": [["Ba", "1a", 0, 0, 0], ["Zr", "1b", 0.5, 0.5, 0.5], ["O", "3c", 0, 0.5, 0.5]], "relaxed_in": "r²SCAN", "starting_structure": "a measured one from the Crystallography Open Database"}, "notes_on_the_results": {"notes": ["Band gap in mTASK, by VASP, on the structure that r²SCAN gave: 4.69 eV, indirect, from R to Γ. The least direct gap is 4.87 eV, at Γ.", "Band gap in r²SCAN itself, by our DFT code in the ground state: 3.73 eV, indirect, from R to Γ."]}, "run_times": {"this_calculation": ["VASP, mTASK ground state and band-edge search (5 atoms, 128 k-points): 77 s on 16 vCPUs (AMD EPYC)."]}}